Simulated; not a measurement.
{"formula": "CaLaCuAl7", "space_group": "P4mm", "property": "surface energy and work function", "of": {"face": "(0 0 1)", "terminations": ["Cu, with 2 Al at 1.26 Å beneath it as cut", "Ca, with Al at 1.08 Å beneath it as cut"]}, "method": {"name": "r²SCAN on a slab", "program": "dft", "known_error": "In our r²SCAN tests, work functions were 0.2 eV too low on average and up to 0.7 (37 faces of 16 crystals), and five elements' mean surface energies within 21% of measurement; compounds' are untested."}, "notes": ["The surface stress is rough: in our test on one face of a metal, it went from 0.8 to 1.9 N/m with the mesh and the thickness.", "The cut breaks 22.1 Ca–Al (3.34 Å), 22.1 Ca–Cu (3.29 Å) and 5.5 Cu–Al (2.40 Å) bonds per nm², for the two new faces together.", "The slab's two sides differ, so its energy and stress are their means, and any pair of numbers is in the order of the terminations.", "The slab is bare and stoichiometric. A learned potential (PET-OMat) chose its cut and starting positions, from which r²SCAN relaxed it, with its middle held. A reconstruction may have been missed, and no other thickness was tried."], "values": {"mean_surface_energy_J_per_m2": 1.24, "work_function_eV": [4.39, 2.44], "mean_tensile_surface_stress_averaged_over_directions_N_per_m": -0.5, "outer_atoms_move_out_from_slab_middle_A": [{"Cu": -0.16}, {"Ca": -0.29}]}, "structure": {"cell": {"a": 4.257, "c": 11.062}, "sites": [["Ca", "1a", 0, 0, 0], ["La", "1b", 0.5, 0.5, 0.4904], ["Cu", "1b", 0.5, 0.5, 0.1194], ["Al", "1a", 0, 0, 0.3795], ["Al", "1a", 0, 0, 0.6104], ["Al", "1b", 0.5, 0.5, 0.9023], ["Al", "2c", 0.5, 0, 0.2329], ["Al", "2c", 0.5, 0, 0.7532]], "relaxed_in": "r²SCAN", "starting_structure": "a calculated one, made by putting other elements into a structure from the Materials Project or the Crystallography Open Database and relaxing it with the learned potential PET-OMat", "slab": {"atoms": 10, "thickness_A": 11.1, "surface_cell": {"a": 4.26, "b": 4.26, "gamma": 90.0}}}, "ground_state": {"method": "r²SCAN", "program": "dft", "energy_above_hull_meV_per_atom": 3, "magnetic_order": "none"}, "notes_on_the_results": {"notes": ["Another cut of this face gives 1.28 J/m², as the mean of its two sides."]}, "run_times": {"this_property": ["The learned potential PET-OMat, first guess at the structure, which DFT may not use (10 atoms): 9 s on 4 vCPUs (AMD EPYC).", "The learned potential PET-OMat, screening and relaxations of candidate slabs, 3 runs (at most 112 atoms): from 32 s (1 face) to 2.9 min (13 faces) on 16 vCPUs, summing to 4.1 min.", "r²SCAN relaxation in a fixed cell, 5 runs (cell with vacuum): from 9 s (10 atoms, 81 k-points, 4 steps) to 3.0 min (80 atoms, 12 k-points, 6 steps) on 16 vCPUs (AMD EPYC), summing to 4.9 min.", "r²SCAN single point, 9 runs: from 11 s (10 atoms, 1,040 k-points) to 3.1 min (80 atoms, 27 k-points, cell with vacuum) on 16 vCPUs, summing to 8.3 min.", "r²SCAN single point (10 atoms, 169 k-points, cell with vacuum): 19 s on 4 vCPUs (Intel Xeon).", "Together these used 4.6 vCPU-hours.", "These runs were for 5 cuts of its faces together."]}}